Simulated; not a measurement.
{"formula": "W2MoAl8", "space_group": "C2/m", "property": "relaxed structure and formation energy", "method": {"name": "r²SCAN", "program": "our DFT code", "known_error": "On alloys and other crystals with few anions or none in our tests, it missed measured formation enthalpies by 0.05 eV per atom and volumes by 1.5% on average. Its competing phases and elements may have used one too. Put on one zero, their energies agreed within 0.13 meV per atom in nine of ten, but about one magnetic run in fifty ended in another state."}, "notes": ["A learned potential took the relaxation's first steps, and DFT finished it. No distortion of lower symmetry was looked for, except any that an order of spins or orbitals brings, so the crystal may be unstable against one.", "The values with spin–orbit coupling rest on a further run, with no atom moved. All the others leave it out. In our tests on six compounds, our DFT code and VASP differed by 0.01 eV per atom on average in the coupling's effect on the formation energy.", "The hull is built from a list of measured and predicted phases of these elements, in the same method. Most of those were relaxed by a learned potential and then loosely by DFT, which in a few left the potential's cell as it was.", "In our tests the cohesive energies of 22 transition metals missed by 0.4 eV per atom on average, and a compound carries its elements' errors in proportion.", "A label such as Al1 counts that element's sites, in the structure's order.", "The formation energy is relative to bcc W, bcc Mo and fcc Al.", "Our list of phases has no other structure of this formula, so none was compared."], "caution": "Some of these results are doubtful; see the notes after them.", "values": {"formation_energy_eV_per_atom": -0.259, "energy_above_hull_meV_per_atom": 0, "cohesive_energy_eV_per_atom": 4.83, "band_gap_eV": 0.0, "states_at_fermi_level_per_eV_per_atom": 0.05, "unenhanced_sommerfeld_coefficient_mJ_per_K2_per_mol_of_atoms": 0.12, "density_g_per_cm3": 6.88, "volume_Å3_per_atom": 14.91, "magnetic_order": "none", "formation_energy_with_spin_orbit_eV_per_atom": -0.246, "band_gap_with_spin_orbit_eV": 0.0, "states_at_fermi_level_with_spin_orbit_per_eV_per_atom": 0.06, "dimensions_of_bonding": 3, "is_polar": false, "nearest_neighbours_Å": {"W–Al": 2.56, "Mo–Al": 2.63, "Al–Al": 2.66}, "neighbours": {"W": "11 Al at 2.56 to 2.94 Å and 1 W at 3.30 Å", "Mo": "12 Al at 2.63 to 2.97 Å [cuboctahedron]", "Al1": "8 Al at 2.67 to 2.86 Å, 3 W (2 at 2.70 and 1 at 2.76 Å) and 1 Mo at 2.97 Å [cuboctahedron]", "Al2": "8 Al at 2.66 to 2.91 Å, 1 W at 2.73 Å and 3 Mo (2 at 2.79 and 1 at 2.80 Å) [cuboctahedron]", "Al3": "7 Al at 2.67 to 2.93 Å and 5 W (2 at 2.79, 2 at 2.84 and 1 at 2.94 Å) [cuboctahedron]", "Al4": "2 W at 2.56 Å, 2 Mo at 2.63 Å and 8 Al at 2.75 to 2.93 Å [cuboctahedron]"}, "shortest_distances_of_other_pairs_Å": {"Mo–Mo": 3.65, "W–Mo": 3.69}, "lowest_mixture_of_other_formulas": [{"formula": "W3Al8", "space_group": "C2/m", "share_of_atoms": 0.667, "formation_energy_eV_per_atom": -0.2, "structure_is_by_analogy": true}, {"formula": "Mo3Al8", "space_group": "C2/m", "share_of_atoms": 0.333, "formation_energy_eV_per_atom": -0.372, "structure_is_from": "the Materials Project"}], "energy_above_that_mixture_meV_per_atom": -2}, "structure": {"cell": {"a": 9.129, "b": 3.651, "c": 10.021, "beta": 100.89}, "sites": [["W", "4i", 0.0942, 0, 0.6579], ["Mo", "2a", 0, 0, 0], ["Al", "4i", 0.1864, 0, 0.2774], ["Al", "4i", 0.2718, 0, 0.9095], ["Al", "4i", 0.3672, 0, 0.5427], ["Al", "4i", 0.4604, 0, 0.1789]], "relaxed_in": "r²SCAN", "before_relaxation": {"source": "a calculated one from the Open Quantum Materials Database", "space_group": "C2/m", "cell": {"a": 9.187, "b": 3.676, "c": 10.075, "beta": 100.74}, "sites": [["W", "4i", 0.0945, 0, 0.6578], ["Mo", "2a", 0, 0, 0], ["Al", "4i", 0.1856, 0, 0.2775], ["Al", "4i", 0.2723, 0, 0.9095], ["Al", "4i", 0.3671, 0, 0.5427], ["Al", "4i", 0.4595, 0, 0.1783]]}}, "notes_on_the_results": {"notes": ["The states at the Fermi level are averaged over about 0.1 eV. Its bands overlap so little that this average may be what gives it most of them, so they and the Sommerfeld coefficient are only rough.", "The relaxed crystal is itself among the listed phases, one from OQMD.", "No moments survive from a start with parallel spins.", "It has no gap, as the valence and conduction bands overlap, by at least 0.19 eV.", "With spin–orbit coupling it has no gap, as the valence and conduction bands overlap by at least 0.13 eV. Without it there is none, as they overlap by at least 0.19 eV. The two overlaps come from different k-points, so a change in them needn't all be the coupling's.", "Its bands, in r²SCAN, touch or overlap only slightly, and that functional can close a real gap."]}, "run_times": {"relaxation_and_ground_state": ["The learned potential PET-MAD, first guess at the structure, which DFT may not use (11 atoms): 12 s on 4 vCPUs (AMD EPYC).", "Our DFT code, r²SCAN single point, 2 runs (11 atoms): 9 s (80 k-points, spin-polarised) and 12 s (200 k-points, light settings) on 4 vCPUs (AMD EPYC).", "Our DFT code, r²SCAN single point, 2 runs (11 atoms): 9 s (200 k-points, spin-polarised, light settings) and 10 s (540 k-points) on 16 vCPUs (AMD EPYC).", "Our DFT code, r²SCAN relaxation (11 atoms, 240 k-points, 6 steps): 10 s on 16 vCPUs (AMD EPYC).", "Our DFT code, r²SCAN single point with band energies, 4 runs (11 atoms, 300 k-points): from 8 s (bands at 21 k-points) to 27 s (bands at 1,236 k-points) on 16 vCPUs (AMD EPYC), summing to 59 s.", "Our DFT code, r²SCAN single point with density of states (11 atoms, 128 k-points, 1,024-point k-mesh for the density of states): 6 s on 16 vCPUs (AMD EPYC).", "Our DFT code, r²SCAN+SOC single point with density of states (11 atoms, 128 k-points, 1,024-point k-mesh for the density of states): 23 s on 16 vCPUs (AMD EPYC).", "Our DFT code, r²SCAN+SOC single point with band energies (11 atoms, 128 k-points, bands at 14 k-points): 11 s on 16 vCPUs (AMD EPYC).", "Together these used 36 vCPU-minutes."]}}